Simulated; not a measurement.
{"formula": "Cu2CdSnSe2S2", "space_group": "Fmm2", "property": "Seebeck coefficient against doping and temperature", "of": {"carriers": "holes"}, "method": {"name": "Boltzmann equation at a constant relaxation time, on r²SCAN's bands with spin–orbit coupling", "program": "The DFT code and BoltzTraP2 26.3.1", "known_error": "In our tests on 18 doped crystals with gaps under 1 eV in r²SCAN, it missed 76 measured coefficients by 24 μV/K in the median, and nine in ten by under 100."}, "notes": ["BoltzTraP2 interpolated the bands from 239 k-points that symmetry leaves distinct, and misses further points near the edges by about 1 meV.", "The undoped values hang on the gap, and the coefficient above all on the assumption that electrons and holes have the same relaxation time.", "Each mass is that of one parabolic band with as many holes and the same conductivity or Seebeck coefficient. Those are of the holes alone, and count the undoped crystal's own among them.", "The values without an axis are for grains of all orientations side by side.", "While one sign of carrier conducts, the coefficient depends on how the relaxation time changes with energy, and not on its length. The second set of values has scattering in proportion to the density of states, which in doped crystals missed measurements by more, nearly always falling short, and sometimes had the wrong sign.", "Doping only moves the Fermi level in the static crystal's bands, which is crude at 10²¹ per cm³. Phonon drag and polarons are left out, and whether the crystal can be so doped or so heated isn't calculated.", "The remaining notes are on the crystal's structure and ground state.", "r²SCAN puts Cu's and Ag's filled d levels too high, so such a compound's gap is typically 0.6 to 1.1 eV too narrow, and can close."], "caution": "Some of these results are doubtful; see the notes after them.", "values": {"net_doping_per_cm3": [1e+18, 1e+19, 1e+20, 1e+21], "seebeck_coefficient_microvolt_per_K": {"300 K": [363, 367, 199, 71], "600 K": [-97, 173, 291, 130], "900 K": [-76, -17, 286, 171]}, "seebeck_coefficient_with_scattering_by_density_of_states_microvolt_per_K": {"300 K": [-374, 130, 110, 39], "600 K": [-139, -207, -65, 68], "900 K": [-90, -110, -184, 44]}, "seebeck_coefficient_by_axis_microvolt_per_K": {"a": {"300 K": [318, 405, 229, 78], "600 K": [-111, 157, 312, 139], "900 K": [-81, -23, 298, 184]}, "b": {"300 K": [418, 352, 185, 70], "600 K": [-54, 233, 284, 129], "900 K": [-44, 30, 299, 170]}, "c": {"300 K": [319, 365, 195, 67], "600 K": [-120, 120, 280, 119], "900 K": [-99, -55, 254, 156]}}, "conductivity_over_relaxation_time_1e18_per_ohm_m_s": {"300 K": [0.035, 0.28, 2.7, 26], "600 K": [0.58, 0.48, 2.7, 25], "900 K": [1.8, 1.6, 2.7, 23]}, "conductivity_over_relaxation_time_by_axis_1e18_per_ohm_m_s": {"a": {"300 K": [0.024, 0.17, 1.9, 24], "600 K": [0.54, 0.41, 2.2, 23], "900 K": [1.7, 1.5, 2.5, 22]}, "b": {"300 K": [0.047, 0.4, 3.7, 32], "600 K": [0.55, 0.54, 3.4, 30], "900 K": [1.7, 1.6, 3.3, 28]}, "c": {"300 K": [0.035, 0.26, 2.6, 23], "600 K": [0.66, 0.48, 2.4, 21], "900 K": [2.0, 1.7, 2.4, 19]}}, "undoped_seebeck_coefficient_microvolt_per_K": {"300 K": -241, "600 K": -116, "900 K": -82}, "undoped_seebeck_coefficient_with_scattering_by_density_of_states_microvolt_per_K": {"300 K": -272, "600 K": -128, "900 K": -88}, "undoped_seebeck_coefficient_by_axis_microvolt_per_K": {"a": {"300 K": -272, "600 K": -128, "900 K": -86}, "b": {"300 K": -190, "600 K": -83, "900 K": -51}, "c": {"300 K": -258, "600 K": -134, "900 K": -103}}, "undoped_conductivity_over_relaxation_time_1e18_per_ohm_m_s": {"300 K": 0.047, "600 K": 0.64, "900 K": 1.9}, "undoped_conductivity_over_relaxation_time_by_axis_1e18_per_ohm_m_s": {"a": {"300 K": 0.042, "600 K": 0.6, "900 K": 1.8}, "b": {"300 K": 0.043, "600 K": 0.6, "900 K": 1.8}, "c": {"300 K": 0.055, "600 K": 0.73, "900 K": 2.1}}, "undoped_carriers_of_each_sign_per_cm3": {"300 K": 1.5e+17, "600 K": 2.8e+18, "900 K": 1.1e+19}, "fermi_level_below_the_valence_band_top_eV": {"300 K": [-0.09, -0.03, 0.04, 0.18], "600 K": [-0.19, -0.13, -0.01, 0.16], "900 K": [-0.26, -0.23, -0.09, 0.13]}, "conductivity_mass_in_electron_masses": {"300 K": [1.0, 1.0, 1.0, 1.1], "600 K": [1.1, 1.1, 1.1, 1.1], "900 K": [1.2, 1.2, 1.2, 1.2]}, "seebeck_mass_in_electron_masses": {"300 K": [1.7, 1.8, 2.0, 2.5], "600 K": [2.2, 2.2, 2.3, 2.5], "900 K": [2.4, 2.4, 2.4, 2.5]}, "highest_power_factor_over_relaxation_time_1e10_W_per_m_K2_s": {"300 K": 15, "600 K": 42, "900 K": 66}, "doping_at_that_power_factor_per_cm3": {"300 K": 5e+20, "600 K": 1e+21, "900 K": 1e+21}, "seebeck_coefficient_at_that_power_factor_microvolt_per_K": {"300 K": 106, "600 K": 130, "900 K": 171}, "gap_of_these_bands_eV": 0.18}, "structure": {"cell": {"a": 8.08, "b": 8.071, "c": 11.194}, "sites": [["Cu", "8b", 0.25, 0.25, 0], ["Cd", "4a", 0, 0, 0.2282], ["Sn", "4a", 0, 0, 0.7345], ["Se", "8d", 0.2464, 0, 0.8776], ["S", "8c", 0, 0.2393, 0.5976]], "relaxed_in": "r²SCAN", "starting_structure": "a calculated one from the Open Quantum Materials Database"}, "ground_state": {"method": "r²SCAN", "program": "dft", "energy_above_hull_meV_per_atom": 20, "magnetic_order": "none"}, "notes_on_the_results": {"notes": ["The undoped crystal's own electrons and holes change the coefficient by 10 μV/K or more up to 10¹⁸ per cm³ at 300 K, up to 10¹⁹ at 600 K and up to 10²⁰ at 900 K, and the second set's often at heavier doping and lower temperature too. Those values, of which some even have their sign reversed, hang on the gap, and on giving electrons and holes the same relaxation time. r²SCAN usually makes a gap too narrow. HSE06 gives these bands a gap of 0.82 eV.", "The bands have a gap of 0.18 eV, against a gap of 0.19 eV without spin–orbit coupling.", "Within 0.3 eV of their top, the valence bands have maxima at Γ (one valley), at Γ (one valley, 0.07 eV lower) and at Γ (one valley, 0.12 eV lower).", "The highest power factor is sought among the dopings of 10¹⁷ to 10²¹ per cm³ that give the coefficient the carriers' own sign, and leave the Fermi level within 0.5 eV of the gap. At 600 and 900 K it is still rising at one of those limits."]}, "run_times": {"this_property": ["r²SCAN+SOC single point with band energies, 4 runs (8 atoms, 5×5×5 k-mesh): from 22 s (bands at 27 k-points) to 62 s (bands at 99 k-points) on 16 vCPUs (AMD EPYC), summing to 2.8 min.", "BoltzTraP2, band interpolation and Boltzmann transport (8 atoms, 12 bands, 239 irreducible k-points): 11 s on 4 vCPUs (AMD EPYC).", "BoltzTraP2, band interpolation and search for valleys (8 atoms, 12 bands, 239 irreducible k-points): 9 s on 4 vCPUs (AMD EPYC).", "Together these used 46 vCPU-minutes."]}}